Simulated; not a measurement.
{"fragment": "cyclo[CH(SiCl)CHCHCHCH]", "formula": "SiC5H5Cl", "face": "ScSi(010)", "about": "Part of a network of reactions for the thermal atomic layer deposition of ScSi on itself. The slab was cut from the crystal at rev-vdW-DF2's lattice (a = 3.975, b = 9.870, c = 3.658 Å), and is 7.6 Å thick, with its lowest 50% of atoms held and Sc and Si outermost. In rev-vdW-DF2 it had the lowest surface energy of 26 endings of 9 low-index faces that aren't polar, each in its smallest cell, at chemical potentials midway between those of the film's equilibria with its two neighbouring solids. In rev-vdW-DF2's tests of this slab with Cl, CO and an adatom, a finer k-mesh than the energies' moved an energy of adsorption by up to 0.01 eV (0.6%), a wider cell (where the site was the same) by 0.007 eV (0.3%), and more held layers by 0.02 eV (1.1%), where the percentages are of those energies' mean size. Its low work function can bring the program's warning of density in the vacuum, but 7.5 Å more vacuum moved the energies of HN(CH₃)₂, CH₃ and Br by at most 0.001 eV (0.1% of their binding).", "method": "Plane-wave PAW DFT. rev-vdW-DF2 made the structures and vibrations, from starts that learned potentials proposed, and r²SCAN+rVV10, optB88-vdW and RPBE are single points on those structures. optB88-vdW is close kin to rev-vdW-DF2, so their agreement shows little, and RPBE has no dispersion, so it binds large fragments too weakly. A star marks what is adsorbed. Each fragment is alone in its cell on a clean face, where a film that grows is crowded and rough. Energies are electronic, with no zero-point energy unless they say so. The slab is Sc32Si32, with its lowest 32 atoms held, in a cell of 1.16 nm² by 25 Å, with a dipole correction. Its k-mesh is 2×2 shifted for structures and 3×3 for energies, which are extrapolated from a Gaussian smearing of 0.2 eV. Each energy had a search for lower electronic states. rev-vdW-DF2's also tested for a magnet, and the other methods have spin only where it found one. Free molecules and solids were relaxed in rev-vdW-DF2 too, in cells and meshes of their own, and each method has one cutoff for them and the slab. Atoms count as bonded within 1.22 times the sum of their covalent radii plus 0.1 Å, and hollows of different stacking aren't told apart. Wavenumbers are with the slab held still, so by the reduced mass the stretch of a bond to one of its atoms is too low, by up to about half where that atom is much the lighter.", "search": "The learned potential PET-MAD relaxed 112 starts, which were made by docking it at random sites. It then tried 96 changes to the lowest. Another learned potential relaxed 144 more starts. DFT relaxed 4 of the proposed structures. Its state came from none of those searches' starts, but from a second search or a saddle's descent.", "known_errors": ["Against 9 binding energies of H, O and small molecules on Ru, Rh and Ir, derived from measurements, the mean absolute error was 0.33 eV (29% of the mean size) in rev-vdW-DF2, 0.49 (43%) in r²SCAN+rVV10, 0.33 (29%) in optB88-vdW and 0.29 (25%) in RPBE. In rev-vdW-DF2, all of them were too strong. RPBE's error is mostly that of NH₃ and two alkanes, which it binds too weakly or not at all. In rev-vdW-DF2, 7 differences between them of over 0.2 eV (0.61 on average) were 25% off, and 100% had the right sign. So rev-vdW-DF2 missed our pass mark (0.2 eV and 25%, with differences under 50% off and 85% right in sign). Trends between faces are barely tested. No measured case had a halogen, a precursor or a large ligand, or was on Mo or a compound.", "A random 75 early fragments were searched again, about three times as hard and from another seed. In rev-vdW-DF2 that found a state over 0.1 eV lower (3% of a mean formation energy) in 6 of them, by at most 0.8 eV. The larger ones among them had had about 50 to 65 starts on PET-MAD, where later ones have 112."], "first_starts_that_became_something_else_on_PET-MAD": {"cyclo[CH(Si)CHCHCHCH]* + Cl*": 68, "(Cp)* + Cl* + Si*": 14, "[Cl][Si]1[CH]2[CH][CH][CH][CH]21*": 14, "cyclo[C(SiH)CHCHCHCH]* + Cl*": 5, "others": 5}, "formation_energy_eV": {"reaction": "HCl(g) + SiH4(g) + 5 CH4(g) → cyclo[CH(SiCl)CHCHCHCH]* + 10 H2(g)", "rev-vdW-DF2": 4.06, "r²SCAN+rVV10": 4.87, "optB88-vdW": 3.97, "RPBE": 5.84, "range": "1.87 eV, 40% of their mean size (0.90 eV without RPBE)", "signs": "agree"}, "in_rev-vdW-DF2": {"bonded": "Cl to 1 Sc; Si to 2 Sc and 1 Si; C to 1 Sc; H to 1 Sc", "bonds_to_the_slab_Å": {"Cl1–Sc(s)": [2.66], "Si2–Si(s)": [2.45], "Si2–Sc(s)": [2.68, 2.83], "C3–Sc(s)": [2.58], "H4–Sc(s)": [2.23]}, "own_bonds_Å": {"Cl1–Si2": 2.36, "Si2–C3": 2.15, "C3–C5": 1.49, "C5–C7": 1.38, "C7–C9": 1.43, "C3–C11": 1.46, "C9–C11": 1.38}, "bader_charge_e": -1.06, "bader_charges_e": {"Cl1": -0.75, "Si2": 0.34, "C3": -0.48, "C5": -0.13, "C7": -0.03, "C9": -0.03, "C11": -0.07}, "work_function_eV": {"clean": 2.93, "with_it": 3.44}, "d_band_centre_of_the_bonded_atoms_when_clean_eV": 1.38, "largest_move_of_a_slab_atom_Å": 0.22, "wavenumbers_cm-1": "37 50 55 74 88 127 152 163 204 224 257 299 550 590 681 710 800 810 841 890 896 953 1015 1045 1072 1099 1201 1271 1377 1393 1493 2741 3103 3118 3126 3141", "poses_and_their_eV_above_it_on_the_structures_mesh": [["Cl to 1 Sc; Si to 2 Sc and 1 Si; C to 1 Sc; H to 1 Sc", 0.0], ["Cl to 1 Sc; Si to 2 Sc and 1 Si; C to 2 Sc; C to 1 Sc; H to 1 Sc", 0.46]], "structure_Å": "Cl1 0.00 0.00 2.40; Si2 -1.94 -1.14 1.69; C3 -1.36 -2.99 2.62; H4 -1.86 -3.85 2.12; C5 -2.12 -2.42 3.76; H6 -3.21 -2.30 3.78; C7 -1.24 -2.20 4.80; H8 -1.49 -1.74 5.76; C9 0.06 -2.65 4.41; H10 0.95 -2.58 5.03; C11 0.00 -3.17 3.14; H12 0.83 -3.57 2.56; Sc(s) 1.27 -0.61 0.14; Si(s) -1.33 -0.68 -0.64; Sc(s) -4.02 -0.65 0.07; Sc(s) -1.15 -3.33 0.07"}, "doubts": ["Some of these results are doubtful; see the notes after them."], "notes_on_the_results": {"doubts": ["In DFT 2 of its 4 starts didn't stay whole, and the lowest of those became (Cp)* + Cl* + Si*, so this minimum may be a high and short-lived one, whose energy is no guide to how strongly the face binds it."]}, "run_times": ["a search for a fragment's poses with the learned potential PET-MAD (76 atoms): 1,196 s on 16 vCPUs (Intel Xeon).", "relaxations with a learned potential, and not DFT (76 atoms): 28 s on one shared H100.", "rev-vdW-DF2 relaxation of a slab, 5 runs (64 to 76 atoms): 55 to 395 s each on 16 vCPUs (AMD EPYC, Intel Xeon).", "rev-vdW-DF2 single point on a slab, with a search for lower electronic states, 3 runs (64 to 76 atoms): 26 to 488 s each on 16 vCPUs (AMD EPYC, Intel Xeon).", "r²SCAN+rVV10 single point on a slab, with a search for lower electronic states, 2 runs (64 to 76 atoms): 99 to 424 s each on 16 vCPUs (AMD EPYC, Intel Xeon).", "optB88-vdW single point on a slab, with a search for lower electronic states, 2 runs (64 to 76 atoms): 34 to 165 s each on 16 vCPUs (AMD EPYC, Intel Xeon).", "RPBE single point on a slab, with a search for lower electronic states, 2 runs (64 to 76 atoms): 28 to 48 s each on 16 vCPUs (AMD EPYC, Intel Xeon).", "rev-vdW-DF2 force constants of an adsorbate by finite differences in the DFT code, 2 runs (76 atoms): 360 to 483 s each on 16 vCPUs (AMD EPYC)."]}